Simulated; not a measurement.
{"formula": "MoFeNi6", "space_group": "P4/mmm", "property": "orbital make-up of the electronic states", "method": {"name": "r²SCAN, with Löwdin's projections of the states", "program": "our DFT code", "known_error": "In our tests on 61 crystals, our DFT code and VASP agreed within 0.05 eV on a centre and 1 point on a share nine times in ten, but another choice of orbitals often changes a share by 10 to 60% of itself, and typically moves a centre by 0.1 eV, or by 0.3 for an early metal's d and 0.7 for a metal's p."}, "notes": ["Our DFT code projects the states on free atoms' orbitals, made orthogonal by Löwdin's method, and our own script averages over energy, so counts and shares are approximate.", "A shell's centre is the mean energy of the middle 80% of its filled states, over all its element's atoms, and its marks are the means around their 10% and 90% points. Its count includes its share of the bonds, so a formally empty shell has one too.", "Energies are from the Fermi level, and states are counted down to −12 eV, or −17 for Mo 4d. A shell may have gaps between its marks, so its centre is a mean and needn't be a level. Weight in a distant band can pull a mark far out, and the centre too.", "Densities of states are of both spins, and are converged to about 5%, except beside narrow peaks and in dips. Those at the Fermi level are averaged over about 0.1 eV, so beside a steep edge they take in its tail.", "The rest of the states lies in shells that aren't named, such as most elements' outer s, or in no orbital, as between the atoms. Most metals' empty p shells aren't projected on, so their neighbours' counts and shares take in part of that weight.", "The remaining notes are on the crystal's structure and ground state.", "r²SCAN puts the magnetic metals Cr, Fe and Co too low in energy beside many of their compounds, so one that has been made can seem unstable, most of all where that element is among its competing phases.", "r²SCAN can give a metal moments that are too large, or that the real one lacks, and can choose the wrong order."], "structure": {"cell": {"a": 3.555, "c": 7.121}, "sites": [["Mo", "1a", 0, 0, 0], ["Fe", "1b", 0, 0, 0.5], ["Ni", "1c", 0.5, 0.5, 0], ["Ni", "1d", 0.5, 0.5, 0.5], ["Ni", "4i", 0, 0.5, 0.2537]], "relaxed_in": "r²SCAN", "starting_structure": "a calculated one from the Alexandria database"}, "values": {"filled_shells": {"Mo 4d": {"electrons_per_atom": 5.4, "centre_eV": -3.63, "lower_mark_eV": -5.7, "upper_mark_eV": -0.7}, "Fe 3d": {"electrons_per_atom": 6.5, "centre_eV": -4.04, "lower_mark_eV": -5.7, "upper_mark_eV": -1.6}, "Ni 3d": {"electrons_per_atom": 8.8, "centre_eV": -2.49, "lower_mark_eV": -4.4, "upper_mark_eV": -1.0}}, "states_at_the_fermi_level_per_eV_per_atom": 0.73, "mean_states_per_eV_per_atom_in_ranges_from_the_fermi_level": {"−1.5 to 0 eV": 1.14, "−0.3 to 0 eV": 0.67, "0 to 0.3 eV": 1.06, "0 to 1.5 eV": 1.02}, "shares_at_the_fermi_level_percent": {"Ni 3d": 55, "Mo 4d": 26, "Fe 3d": 7, "the rest": 12}, "states_at_the_fermi_level_per_eV_per_atom_of_its_element": {"Mo 4d": 1.54, "Fe 3d": 0.39, "Ni 3d": 0.54}}, "ground_state": {"method": "r²SCAN", "program": "our DFT code", "energy_above_hull_meV_per_atom": 74, "magnetic_order": "ferromagnetic"}, "notes_on_the_results": {"notes": ["Within 1.5 eV of the Fermi level the density of states, per eV and atom and averaged over about 0.1 eV, is highest (2.35) at the lower end of that range. Within 1.5 eV of the Fermi level it is lowest (0.41) at the upper end of that range."]}, "run_times": {"this_property": ["Our DFT code, r²SCAN single point with density of states (8 atoms, 500 k-points, 3,249-point k-mesh for the density of states, spin-polarised): 34 s on 16 vCPUs (AMD EPYC)."]}}